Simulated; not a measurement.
{"formula": "MgVRuIr", "space_group": "F-43m", "property": "Mössbauer parameters", "of": {"nucleus": "193Ir"}, "method": {"name": "r²SCAN", "program": "dft", "known_error": "In our tests its isomer shifts missed 7 measured ones by 0.12 mm/s on average, of a range of 2.5, but none was in an alloy."}, "notes": ["The parameters are for atoms at rest. They are calculated with harder PAW data than usual. Velocities are for the γ ray of 73 keV.", "The isomer shift is against Ir metal, from the density at the nucleus by a straight line that is fitted to the measured shifts of 7 sites. So few sites make the known error itself unsure, and five of them are complex ions, which we calculated in salts of our own choice.", "The values leave out spin–orbit coupling."], "structure": {"cell": {"a": 6.048}, "sites": [["Mg", "4a", 0, 0, 0], ["V", "4b", 0.5, 0.5, 0.5], ["Ru", "4c", 0.25, 0.25, 0.25], ["Ir", "4d", 0.75, 0.75, 0.75]], "relaxed_in": "r²SCAN", "starting_structure": "a calculated one from the Open Quantum Materials Database"}, "values": {"sites": {"Ir": {"isomer_shift_mm_per_s": 0.91, "quadrupole_splitting_mm_per_s": 0}}}, "ground_state": {"method": "r²SCAN", "program": "dft", "energy_above_hull_meV_per_atom": 0, "magnetic_order": "none"}, "notes_on_the_results": {"notes": ["By Löwdin's projections, Ir's d orbitals hold 8.17 electrons. These counts move charge from anions to cations, so they compare only between sites with like neighbours, and to about 0.03 electron."]}, "run_times": {"this_property": ["r²SCAN single point with electric field gradients, 2 runs (4 atoms, 800 eV cutoff): 47 s (19×19×19 k-mesh) and 93 s (26×26×26 k-mesh) on 4 vCPUs (AMD EPYC).", "r²SCAN single point (4 atoms, 16×16×16 k-mesh): 14 s on 4 vCPUs (AMD EPYC).", "Together these used 10 vCPU-minutes."]}}